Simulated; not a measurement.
{"material": "amorphous Ge₂₈Sb₁₀Se₆₂", "family": "selector and phase-change alloys", "design": {"base": "Se", "second": "Sb", "second_percent": 10, "third": "Ge", "third_percent": 28, "fourth": null, "fourth_percent": 0}, "nominal_atomic_percent": {"Ge": 28.0, "Sb": 10.0, "Se": 62.0}, "method": "One cell of this glass, which learned potentials quenched from the melt and DFT then relaxed. One cell's values scatter about the glass's. The melts were cooled under a load, which was chosen to bring six trial glasses near their measured densities. So fast a quench leaves more disorder than a real glass has, and the composition may really crystallise or unmix. VASP then calculated the cells in r²SCAN+rVV10 at one k-point, without spin. A cell counts as relaxed if no force is over 0.15 eV/Å. A learned potential proposes how the ions follow a strain or a field, and directions in which it slides are pinned. That can leave one cell's modulus a fifth too high. The moduli are Voigt's averages, an upper bound. Neighbours are counted within 0.4 Å of the sum of their covalent radii but not across four-membered rings, and their means are over the atoms. The mean bond length averages each kind of bond's median. The formation energy is from the elements' crystals and molecules, whose runs had their own cutoff and k-meshes, with no correction. The electrons' responses are plain r²SCAN's. The spectrum is of independent electrons on a finer mesh, with the empty bands raised by HSE06's shift. Tauc's line is fitted where α is 100,000 to 400,000 per cm. The index is at 1550 nm, from that spectrum alone. The index leaves out the defects' absorption, below the Tauc gap or under 0.25 eV in r²SCAN. A nearly gapless cell's index can be a fifth from the others'.", "check_against_measurements": {"summary": "Against measurements on chalcogenide films and glasses, this method's mean error, and its root-mean-square error in a change, were: density 3% low and 4% (32 cases, and 1 with no value); Young's modulus 14% low and 20% (32 cases); index 7% high and 11% (18 cases); dielectric constant κ 4% high and 24% (8 cases, and 2 with no value); Tauc gap 22% low and 29% (27 cases). Over amorphous materials of all sorts, they were 1% high and 2% for 50 bond lengths, and 1% high and 13% for 53 coordination numbers. Between like materials the Tauc gap did no better than predicting no change. There were too few cases to judge dielectric constant κ. No formation energy or thermal conductivity was compared.", "properties": {"density": {"bar": "met", "least_change_taken_as_resolved": "10%"}, "Young's modulus": {"bar": "missed, with an error in a change of 20%, against a bar of 13% and 44% for predicting no change", "least_change_taken_as_resolved": "22%"}, "refractive index": {"bar": "missed, with an error in a change of 11%, against a bar of 3.5% and 22% for predicting no change", "least_change_taken_as_resolved": "13%"}, "mean bond length": {"bar": "missed, with an error in a change of 2.7% among films, against a bar of 2% and 22% for predicting no change", "least_change_taken_as_resolved": "4%"}, "mean coordination number": {"bar": "missed, with an error in a change of 13% (15% among films), against a bar of 10% and 69% for predicting no change", "least_change_taken_as_resolved": "17%"}}, "failed": {"Tauc gap, between like materials": "an error in a change of 29%, against a bar of 9% and 24% for predicting no change"}}, "atoms_in_the_cell": {"Ge": 28, "Sb": 10, "Se": 62}, "density_g_per_cm3": 4.508, "youngs_modulus_gpa": 20.06, "mean_coordination": 2.68, "mean_bond_length_angstrom": 2.455, "formation_energy_ev_per_atom": -0.188, "static_dielectric_constant": 14.918, "refractive_index": 2.81, "tauc_gap_ev": 1.42, "bulk_modulus_gpa": 15.957, "shear_modulus_gpa": 7.772, "electronic_dielectric_constant": 7.628, "hse06_gap_between_levels_at_gamma_ev": 1.314, "failures": [], "structure_from_the_learned_potential": {"cubic_cell_side_angstrom": 14.382, "positions_angstrom": {"Ge": [[4.636, 5.675, 10.595], [8.133, 0.165, 9.018], [8.19, 12.271, 11.87], [4.33, 6.293, 14.144], [7.018, 7.31, 11.999], [12.873, 3.075, 12.459], [13.391, 12.521, 4.885], [5.391, 8.273, 2.493], [12.209, 8.081, 3.559], [0.4, 5.858, 9.594], [1.89, 11.113, 6.542], [13.278, 9.028, 9.988], [3.081, 4.18, 8.236], [1.607, 0.751, 12.506], [4.855, 9.733, 5.844], [6.09, 11.408, 8.989], [1.102, 4.944, 14.335], [13.268, 1.182, 5.002], [8.412, 2.902, 1.587], [11.099, 2.638, 9.12], [5.781, 2.732, 4.366], [3.124, 7.63, 8.146], [2.462, 2.258, 5.389], [8.23, 2.763, 6.624], [6.724, 0.114, 1.141], [11.369, 10.899, 12.889], [11.631, 9.771, 6.665], [4.08, 10.377, 0.685]], "Sb": [[10.7, 4.728, 0.296], [10.397, 10.298, 1.857], [10.093, 14.325, 13.857], [12.238, 4.405, 6.354], [1.034, 5.986, 3.159], [4.331, 13.137, 11.679], [2.778, 2.063, 1.827], [6.08, 0.169, 5.33], [1.34, 11.753, 14.118], [9.638, 8.632, 9.673]], "Se": [[6.084, 4.896, 12.275], [13.27, 2.974, 8.285], [1.185, 8.265, 9.939], [0.53, 3.647, 1.964], [9.826, 4.237, 7.786], [12.018, 12.62, 0.107], [11.202, 11.581, 5.186], [12.932, 9.766, 2.071], [1.532, 7.089, 0.849], [11.862, 7.157, 9.827], [4.656, 7.93, 11.098], [2.975, 1.875, 7.669], [2.743, 9.751, 13.207], [12.812, 5.86, 2.937], [6.851, 2.077, 8.446], [1.593, 12.836, 11.699], [12.147, 2.466, 0.26], [2.453, 4.461, 10.542], [14.107, 1.485, 11.213], [4.212, 12.839, 9.098], [3.706, 4.018, 4.396], [13.469, 10.034, 12.177], [5.793, 9.269, 7.993], [6.209, 13.204, 3.13], [13.045, 14.146, 3.143], [13.817, 5.267, 12.659], [10.406, 12.095, 11.051], [1.537, 5.674, 7.206], [2.519, 0.41, 3.969], [0.272, 3.145, 5.092], [13.121, 8.159, 5.754], [3.529, 12.69, 0.828], [5.247, 5.197, 8.295], [0.827, 11.218, 4.311], [12.755, 10.808, 8.493], [7.231, 4.418, 5.282], [13.818, 14.036, 6.709], [9.258, 0.631, 1.919], [3.804, 1.327, 11.823], [8.279, 12.369, 14.214], [0.964, 0.67, 0.404], [4.122, 11.908, 5.61], [11.326, 2.499, 4.885], [6.517, 8.64, 4.552], [6.698, 10.574, 11.184], [8.132, 6.595, 9.864], [8.601, 3.469, 13.716], [2.683, 8.66, 5.903], [10.077, 9.173, 13.853], [8.626, 0.836, 5.32], [6.066, 2.665, 1.956], [3.252, 9.319, 2.648], [9.87, 8.164, 3.332], [5.464, 5.988, 2.0], [9.512, 8.797, 7.067], [7.354, 0.059, 11.288], [3.167, 4.021, 13.795], [9.59, 4.609, 2.65], [10.507, 0.386, 8.73], [7.913, 12.461, 7.864], [6.285, 9.559, 0.655], [10.82, 3.488, 11.293]]}}, "structure_relaxed_by_dft": {"cubic_cell_side_angstrom": 14.425, "positions_angstrom": {"Ge": [[4.733, 5.593, 10.625], [8.129, 0.094, 8.857], [8.44, 12.246, 11.773], [4.397, 6.114, 13.968], [7.247, 7.14, 12.047], [12.926, 2.906, 12.372], [13.395, 12.681, 4.964], [5.156, 8.057, 2.623], [12.199, 8.488, 3.635], [14.4, 5.742, 9.692], [1.956, 11.515, 6.706], [13.107, 9.299, 10.026], [3.008, 4.268, 8.299], [1.832, 0.821, 12.608], [4.691, 9.607, 6.075], [6.23, 11.313, 9.012], [0.941, 4.986, 14.223], [13.219, 1.322, 4.909], [8.426, 3.046, 2.123], [11.07, 2.487, 9.005], [5.624, 2.702, 4.261], [2.743, 7.563, 8.441], [2.372, 2.333, 5.45], [8.198, 2.698, 6.519], [6.82, 0.182, 1.179], [11.621, 11.109, 12.907], [11.881, 10.121, 6.928], [4.072, 10.374, 0.84]], "Sb": [[10.499, 4.596, 14.389], [10.464, 10.688, 1.804], [10.095, 0.114, 13.931], [12.222, 4.471, 6.379], [1.029, 6.335, 2.876], [4.502, 13.052, 11.816], [2.771, 2.39, 1.913], [5.945, 0.181, 5.295], [1.378, 11.798, 14.148], [10.338, 8.045, 10.02]], "Se": [[6.136, 4.748, 12.354], [13.249, 2.889, 8.212], [0.87, 8.071, 10.156], [0.248, 3.97, 1.849], [9.763, 4.14, 7.755], [12.143, 12.874, 0.022], [11.207, 11.794, 5.382], [12.992, 10.268, 2.266], [1.463, 7.188, 0.437], [11.947, 6.117, 9.213], [4.861, 7.845, 11.249], [2.797, 1.959, 7.738], [2.927, 9.883, 13.237], [12.866, 6.361, 2.815], [6.797, 1.997, 8.348], [1.787, 12.945, 11.783], [12.198, 2.348, 0.126], [2.594, 4.47, 10.636], [0.035, 1.546, 11.18], [4.328, 12.713, 9.237], [3.658, 4.113, 4.527], [13.716, 10.273, 12.235], [5.867, 9.168, 8.099], [6.256, 13.251, 3.145], [13.102, 14.22, 3.127], [13.675, 5.197, 12.536], [10.643, 12.03, 10.927], [1.455, 5.694, 7.19], [2.661, 0.49, 4.085], [0.205, 3.268, 4.947], [13.034, 8.317, 5.841], [3.524, 12.671, 1.005], [5.229, 5.186, 8.301], [0.803, 11.34, 4.519], [13.437, 11.126, 8.4], [7.195, 4.331, 5.136], [13.776, 14.308, 6.698], [9.347, 0.5, 1.961], [4.066, 1.234, 11.935], [8.337, 12.428, 14.09], [1.203, 0.681, 0.44], [4.243, 11.799, 5.521], [11.275, 2.615, 4.771], [6.072, 8.133, 4.806], [6.996, 10.49, 11.128], [8.173, 6.545, 9.845], [8.427, 3.146, 14.026], [2.375, 8.934, 6.361], [10.389, 9.368, 13.938], [8.541, 0.747, 5.252], [5.691, 2.442, 1.85], [3.053, 9.21, 2.686], [9.87, 8.625, 3.359], [5.312, 5.826, 1.935], [9.834, 9.228, 7.751], [7.54, 14.388, 11.169], [3.006, 3.885, 13.81], [9.933, 5.055, 2.37], [10.474, 0.286, 8.4], [7.892, 12.435, 7.724], [6.251, 9.494, 1.011], [10.774, 2.829, 11.324]]}}, "run_times": ["melt and quench on a learned NEP in LAMMPS, and an anneal on PET-MAD-S 1.6, 6 runs (100 atoms): 670 to 726 s each on 4 vCPUs (Intel Xeon).", "r²SCAN+rVV10 relaxation in VASP, 6 runs (100 atoms): 1,303 to 2,041 s each on 16 vCPUs (AMD EPYC).", "r²SCAN response to a field in VASP, 4 runs (100 atoms): 1,298 to 1,922 s each on 16 vCPUs (AMD EPYC, Intel Xeon).", "r²SCAN+rVV10 force constants in VASP, 4 runs (100 atoms): 630 to 994 s each on 16 vCPUs (AMD EPYC, Intel Xeon).", "r²SCAN+rVV10 elastic constants in VASP, 6 runs (100 atoms): 740 to 1,706 s each on 16 vCPUs (AMD EPYC, Intel Xeon).", "HSE06 levels in VASP, 4 runs (100 atoms): 155 to 251 s each on 16 vCPUs (AMD EPYC, Intel Xeon).", "r²SCAN optical spectrum in VASP, 4 runs (100 atoms): 351 to 763 s each on 16 vCPUs (AMD EPYC, Intel Xeon)."]}